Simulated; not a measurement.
{"formula": "C16H14Br2N2O2", "space_group": "P2_1/c", "property": "Bader charges", "method": {"name": "r²SCAN+rVV10, with Bader's analysis of the density", "program": "our DFT code", "known_error": "In our tests on over 100 crystals, our DFT code's and VASP's mean charges of an element differed by 0.01 e in the median, and by about 0.3 e at most, in perchlorates, where our DFT code's match a calculation with all the electrons."}, "notes": ["Sites are numbered by element in the order of the structure's list, and are given only where an element's atoms differ by 0.05 e or more.", "A Bader charge is not an oxidation state: in a salt it's usually smaller, and in an alloy it also counts how the atoms share the space.", "Our own script averages the atoms' charges, and gives any maximum of the density on a bond between two like atoms of a non-metal or metalloid to those atoms.", "The remaining notes are on the crystal's structure and ground state.", "In a crystal of molecules, the gap in r²SCAN+rVV10 was typically 35 to 45% narrower than by G₀W₀ in our tests."], "values": {"mean_charges_e": {"C": 0.22, "H": 0.13, "O": -1.26, "N": -1.35, "Br": -0.09}, "charges_of_unlike_sites_e": {"C1": 0.0, "C2": 1.51, "C3": -0.01, "C4": 0.37, "C5": 0.01, "C6": -0.02, "C7": -0.12, "C8": 0.02, "H1": 0.07, "H2": 0.05, "H3": 0.49, "H4": 0.08, "H5": 0.08, "H6": 0.07, "H7": 0.09}, "mean_basin_volumes_Å3": {"C": 9.6, "H": 5.5, "O": 16.6, "N": 13.7, "Br": 38.3}}, "structure": {"cell": {"a": 16.346, "b": 4.755, "c": 9.57, "beta": 96.44}, "sites": [["C", "4e", 0.0298, 0.1045, 0.0373], ["C", "4e", 0.0849, 0.5296, 0.6564], ["C", "4e", 0.1979, 0.6428, 0.9239], ["C", "4e", 0.2044, 0.0766, 0.329], ["C", "4e", 0.2646, 0.7116, 0.0208], ["C", "4e", 0.2776, 0.2299, 0.3348], ["C", "4e", 0.3373, 0.5609, 0.0225], ["C", "4e", 0.3443, 0.1626, 0.4315], ["H", "4e", 0.0021, 0.7822, 0.4208], ["H", "4e", 0.0686, 0.1981, 0.9634], ["H", "4e", 0.1356, 0.1436, 0.6966], ["H", "4e", 0.1414, 0.7606, 0.9208], ["H", "4e", 0.2602, 0.616, 0.5934], ["H", "4e", 0.2824, 0.0976, 0.7623], ["H", "4e", 0.401, 0.2814, 0.4345], ["O", "4e", 0.0816, 0.718, 0.1842], ["N", "4e", 0.1396, 0.1506, 0.2263], ["Br", "4e", 0.4287, 0.6667, 0.1526]], "relaxed_in": "r²SCAN+rVV10", "starting_structure": "a measured one from the Crystallography Open Database"}, "ground_state": {"method": "r²SCAN+rVV10", "program": "our DFT code", "energy_above_hull_meV_per_atom": 246, "magnetic_order": "none"}, "notes_on_the_results": {"notes": ["The remaining notes are on the crystal's structure and ground state.", "Its volume ends 7% smaller than in the measured structure from which it began. The calculation leaves out thermal and zero-point expansion."]}, "run_times": {"this_property": ["Our DFT code, r²SCAN+rVV10 single point with Bader charges (72 atoms, 60 k-points): 19 s on 16 vCPUs (AMD EPYC)."]}}